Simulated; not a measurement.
{"about": "The threshold displacement energy is the least kinetic energy that one atom of a crystal has to be given for a defect to be left behind. It decides which ions and electrons damage the crystal in plasma etching, ion implantation and electron microscopy, and it depends strongly on the direction of the kick.", "case": "O, bonded to 2 Si, in Si2N2O (sinoite structure), kicked in one direction (about 3° off [0 1 0], 74° from pointing at a bonded neighbour)", "series": ["Displacing O, bonded to 2 Si, in Si2N2O (sinoite structure), as the kick's direction (indexed in axes of about 8.9, 5.5 and 4.8 Å) changes", "Displacing an atom Z, bonded to 2 A, in crystals A2X2Z of the sinoite structure, with the kick's direction fixed (about 3° off [0 1 0], 74° from pointing at a bonded neighbour), as the crystal changes"], "method": "Born–Oppenheimer molecular dynamics in r²SCAN, in VASP (plane waves to 400 eV, the PAW files Si_GW, N_GW_new, O_GW_new, the Γ point alone, no spin, and Gaussian smearing of 0.1 eV), in a cell of 200 atoms at the lattice constants of r²SCAN. One atom of the relaxed crystal is given the kick, and our own velocity Verlet integrator moves the atoms on VASP's forces. Friction on the half of the atoms that lie farthest from the kick stands in for the rest of the crystal. A trajectory ends once every atom is back on a site of its own element, though not necessarily its first one, or once the damage has stopped changing. What is left is then relaxed, and counts as damage if an atom is still out of place and the cell lies over 0.5 eV above the perfect one. The kick is raised in strides of 20%, or more while no atom gets far, and the first stride that leaves damage is halved. Where an atom first went over 1.8 bonds and came back, at under two thirds of the threshold, the kicks 9.5% on either side are tried too.", "limits": "The nuclei are classical and start at rest, with no thermal or zero-point motion, which would blur the threshold. The electrons stay in their lowest state without spin, so excited states and doping play no part. The cell as a whole is neutral, though a vacancy and an interstitial in it can take opposite charges. Damage counts as lasting if it's still there at the end, however small the barrier to its healing, so much of it may not survive at room temperature. A stronger kick doesn't always leave more damage, and a narrow window of damage can be missed between the kicks that were tried, or below them.", "tests_of_the_method": "The cell's size, the friction and the rules for ending a trajectory were tested without DFT, on 180 thresholds in eight classical models of Si, diamond, SiC, GaN, CdTe, quartz and MgO, against longer runs in cells of about 4,000 atoms with no friction, and with the damage relaxed in both. Of the thresholds for any damage, 60% were the same and 86% within 20%, but 8% differed by over a factor of 1.5, and those for a vacancy and an interstitial did about as well. In the same models a search in steps of 9.5% found a lower window of damage in a tenth of the cases, a median 30% lower. The PAW files' errors at short range are from two free atoms' energy in r²SCAN, in VASP at 400 eV, less that with all electrons, in PySCF. Of 24 relaxed vacancy–interstitial pairs that were drawn at random (in Al2O3, AlN, GaAs, Ge, MgO, Si3N4, SiC, SiGe, SiO2), and run for 0.5 ps at about 250 K, 24 lasted. ", "lab_check": "In oxides this method missed its check against measurements. It sets r²SCAN's least threshold for a vacancy and an interstitial, over 10 to 16 directions, against one study's least threshold for each atom, as measured by irradiation with electrons: Al in Al2O3, 16.4 against 18 eV (−9%, Radiation Effects 74, 181 (1983)); O in Al2O3, 21.6 against 76 eV (−72%, Radiation Effects 74, 181 (1983)); O in MgO, 19.7 against 49 eV (−60%, J. Chem. Phys. 90, 807 (1989)). Other measurements for O in Al2O3 run from 40 to 90 eV. The median error is 60%, against a pass mark of 25%. Of the 3 pairs whose measured values differ by a factor of 1.5 or more, 3 are in the right order, against a mark of 80%, and the error in their log ratios is 81% of those ratios' size, against a mark of 50%. That is 3 of the 6 atoms that were planned, and the rest were left out for their cost and their little use in chips. Our damage may be among any element and has to last only a picosecond or less, whereas a measurement is put down to one element, and sees only defects that last far longer. The cause of the miss isn't known. These lowest pairs were each run for 0.5 ps at about 280 K and at 890 K. That of O in Al2O3 healed in one of its two runs, but the next lowest, at 23.7 eV, lasted, as did the other two.", "crystal_in_r²SCAN": {"name": "Si2N2O (sinoite structure)", "axes_in_which_directions_are_indexed_Å": {"a": [8.882, 0.0, 0.0], "b": [0.0, 5.493, 0.0], "c": [0.0, 0.0, 4.853]}, "volume_per_atom_Å³": 11.84, "masses_Da": {"Si": 28.08, "N": 14.01, "O": 16.0}, "shortest_distance_between_the_supercell's_images_Å": 14.3, "the_struck_atom's_bonds_Å": {"Si": [1.63, 1.63]}, "the_struck_atom's_Bader_charge": -1.63, "mean_Bader_charges": {"Si": 3.12, "N": -2.3, "O": -1.63}}, "direction": {"name": "about 3° off [0 1 0], 74° from pointing at a bonded neighbour", "unit_vector": [-0.052, 0.999, -0.006], "atoms_near_its_line": [{"element": "Si", "ahead_Å": 0.26, "aside_Å": 1.61}, {"element": "Si", "ahead_Å": 0.42, "aside_Å": 1.57}]}, "threshold_displacement_energy_in_r²SCAN": {"for_any_lasting_damage": {"eV": 18.0, "between_eV": [17.2, 18.8]}, "for_a_vacancy_and_an_interstitial": {"eV": 18.0, "between_eV": [17.2, 18.8]}, "about": "Each is the middle of the two kicks that it lies between. The second needs an empty site: one that is left over when as many sites as possible are each given an atom of their own, within 0.8 of their shortest bond, or 0.65 for an atom of another element that has a nearer site. In this open network, an atom with up to four neighbours also fills its first site while it keeps half of them, and has no bond to its own element. And a left-over site with up to four neighbours counts as empty only if the changes in all the atoms' coordination numbers, taken without sign and with 2 more for each bond between anions, add up to more than its own number of neighbours. Otherwise the network is taken to have only switched bonds. The second is usually sought up to three times the first, or 153 eV. The first also counts switched bonds and swapped atoms, if they cost over 0.5 eV. Either counts damage among any of the crystal's elements, and not only the struck one."}, "kicks_tried_in_r²SCAN": [{"kick_eV": 11.9, "outcome": "no damage: the crystal healed", "farthest_move_of_the_struck_atom_Å": 2.03, "most_kinetic_energy_of_another_atom_eV": 0.9, "fs": 78, "steps": 43, "drift_in_energy_as_percent_of_the_kick": 1.3}, {"kick_eV": 14.3, "outcome": "no damage: the crystal healed", "farthest_move_of_the_struck_atom_Å": 2.39, "most_kinetic_energy_of_another_atom_eV": 0.9, "fs": 129, "steps": 68, "drift_in_energy_as_percent_of_the_kick": 2.2}, {"kick_eV": 17.2, "outcome": "no damage: the crystal healed", "farthest_move_of_the_struck_atom_Å": 3.37, "most_kinetic_energy_of_another_atom_eV": 0.8, "fs": 191, "steps": 90, "drift_in_energy_as_percent_of_the_kick": 1.8}, {"kick_eV": 18.8, "outcome": "damage (empty sites: 1 O; atoms between sites or sharing one: 2 O)", "farthest_move_of_the_struck_atom_Å": 5.66, "most_kinetic_energy_of_another_atom_eV": 1.5, "fs": 337, "steps": 131, "drift_in_energy_as_percent_of_the_kick": -0.2}, {"kick_eV": 20.6, "outcome": "damage (empty sites: 1 O; atoms between sites or sharing one: 1 O)", "farthest_move_of_the_struck_atom_Å": 6.08, "most_kinetic_energy_of_another_atom_eV": 3.8, "fs": 278, "steps": 121, "drift_in_energy_as_percent_of_the_kick": 1.6}], "course_of_the_weakest_damaging_kick_in_r²SCAN": {"kick_eV": 18.8, "columns": ["fs", "the struck atom's distance from its site, Å", "its kinetic energy, eV", "the cell's potential energy, eV"], "rows": [[2.99, 0.45, 18.17, 0.63], [3.74, 0.56, 17.85, 0.95], [6.0, 0.88, 16.43, 2.3], [8.33, 1.2, 14.13, 4.39], [12.53, 1.7, 9.32, 8.36], [18.79, 2.27, 5.66, 10.8], [28.3, 2.97, 3.81, 12.6], [41.78, 3.79, 2.86, 14.26], [63.41, 4.77, 1.15, 12.3], [94.25, 5.52, 0.21, 14.03], [141.12, 5.63, 0.0, 12.31], [209.39, 5.12, 0.03, 12.7], [312.31, 5.52, 0.29, 11.21]], "highest_potential_energy": {"eV": 14.6, "as_percent_of_the_kick": 78, "fs": 38.1, "the_struck_atom's_distance_from_its_site_Å": 3.58}, "most_kinetic_energy_of_another_atom": {"element": "O", "eV": 1.53, "fs": 60.9}, "closest_approaches_Å": {"N–N": 2.55, "N–O": 2.05, "N–Si": 1.61, "O–O": 1.29, "O–Si": 1.51, "Si–Si": 2.27}, "error_of_the_PAW_files_for_two_free_atoms_that_close_as_percent_of_the_kick": {"N–Si": 0.1, "O–O": 0.2, "O–Si": 0.3}}, "what_it_leaves_in_r²SCAN": {"kick_eV": 18.8, "the_struck_atom_ends": "sharing a site of O with an atom of O, 5.3 Å from its start", "empty_sites": [{"element": "O", "from_the_struck_atom's_site_Å": 0.0}], "atoms_out_of_place": 2, "those_atoms": [{"atom": "the struck O (number 8)", "moved_Å": 5.33, "nearest_site": "O", "from_that_site_Å": 0.46, "from_the_nearest_empty_site_or_its_periodic_image_Å": 5.33, "shares_that_site_with_number": 168, "neighbours_Å": [["O", 1.53], ["Si", 1.7], ["Si", 1.79]]}, {"atom": "another O (number 168)", "moved_Å": 1.11, "nearest_site": "O", "from_that_site_Å": 1.11, "from_the_nearest_empty_site_or_its_periodic_image_Å": 5.53, "shares_that_site_with_number": 8, "neighbours_Å": [["O", 1.53], ["Si", 1.84]]}], "atoms_that_took_a_like_atom's_site": 0, "stored_as_percent_of_the_kick": 45}, "energies_by_method": {"about": "Single points in VASP, without spin, on the r²SCAN structures from the kick of 18.8 eV, each less the perfect cell's energy in the same method. They show how far the methods agree on the energies behind the threshold, and aren't thresholds themselves.", "potential_energy_of_its_highest_frame": {"r²SCAN": {"eV": 14.6}, "PBEsol": {"eV": 13.6, "percent_over_r²SCAN": -6.8}, "RPBE": {"eV": 13.53, "percent_over_r²SCAN": -7.3}, "HSE06": {"eV": 15.01, "percent_over_r²SCAN": 2.8}, "with_other_settings": {"r²SCAN on four k-points": {"eV": 14.6, "percent_over_r²SCAN": 0.0}}, "the_methods_agree_on_its_sign": true}, "spin": "In r²SCAN, a start from parallel moments on the atoms around the damage finds no lower state with spin."}, "projectiles_from_r²SCAN's_threshold_for_any_damage": {"about": "The least energy with which each could hand a free atom of this element 18.0 eV, in one head-on collision. These aren't a real ion's thresholds: it loses energy on its way in and pushes on several atoms at once, but in a compound can hand on more by way of another element's atom.", "ions_eV": {"H": 80.7, "He": 28.1, "B": 18.7, "F": 18.1, "Ar": 22.0, "As": 31.0, "Xe": 46.5}, "electron_keV": 118.0}, "structures": {"about": "Lengths are in Å, positions are Cartesian, and atoms are counted from 0.", "primitive_cell": {"symbols": ["Si", "Si", "Si", "Si", "N", "N", "N", "N", "O", "O"], "cell": [[4.4412, -2.7465, 0.0], [4.4412, 2.7465, 0.0], [0.0, 0.0, 4.8528]], "positions": [[1.5688, -0.8306, 0.0012], [7.3137, 0.8306, 2.4276], [7.3137, -0.8306, 0.0012], [1.5688, 0.8306, 2.4276], [1.9322, -0.6825, 1.6759], [6.9502, 0.6825, 4.1023], [6.9502, -0.6825, 1.6759], [1.9322, 0.6825, 4.1023], [4.4412, 1.5741, 4.5989], [4.4412, -1.5741, 2.1725]]}, "struck_atom_of_the_primitive_cell": 8, "supercell_in_primitive_vectors": [[2, 0, 2], [-2, -1, 1], [2, -2, -2]], "struck_atom_of_the_supercell": {"number": 8, "starts_at": [-4.442, 1.572, 9.448]}, "supercell_after_the_kick_of_18.8_eV": {"symbols": ["Si", "Si", "Si", "Si", "N", "N", "N", "N", "O", "O", "Si", "Si", "Si", "Si", "N", "N", "N", "N", "O", "O", "Si", "Si", "Si", "Si", "N", "N", "N", "N", "O", "O", "Si", "Si", "Si", "Si", "N", "N", "N", "N", "O", "O", "Si", "Si", "Si", "Si", "N", "N", "N", "N", "O", "O", "Si", "Si", "Si", "Si", "N", "N", "N", "N", "O", "O", "Si", "Si", "Si", "Si", "N", "N", "N", "N", "O", "O", "Si", "Si", "Si", "Si", "N", "N", "N", "N", "O", "O", "Si", "Si", "Si", "Si", "N", "N", "N", "N", "O", "O", "Si", "Si", "Si", "Si", "N", "N", "N", "N", "O", "O", "Si", "Si", "Si", "Si", "N", "N", "N", "N", "O", "O", "Si", "Si", "Si", "Si", "N", "N", "N", "N", "O", "O", "Si", "Si", "Si", "Si", "N", "N", "N", "N", "O", "O", "Si", "Si", "Si", "Si", "N", "N", "N", "N", "O", "O", "Si", "Si", "Si", "Si", "N", "N", "N", "N", "O", "O", "Si", "Si", "Si", "Si", "N", "N", "N", "N", "O", "O", "Si", "Si", "Si", "Si", "N", "N", "N", "N", "O", "O", "Si", "Si", "Si", "Si", "N", "N", "N", "N", "O", "O", "Si", "Si", "Si", "Si", "N", "N", "N", "N", "O", "O", "Si", "Si", "Si", "Si", "N", "N", "N", "N", "O", "O"], "cell": [[8.8825, -5.4931, 9.7056], [-13.3237, 2.7465, 4.8528], [0.0, -10.9861, -9.7056]], "positions": [[-7.3, -0.83, 4.85], [-1.64, 0.84, 7.31], [-1.58, -0.82, 4.87], [-7.23, 0.84, 7.3], [-6.93, -0.68, 6.52], [-2.16, 0.69, 8.96], [-1.95, -0.67, 6.54], [-6.71, 0.68, 8.94], [-4.33, 6.89, 9.85], [-4.44, -1.6, 7.01], [-7.34, -6.37, 0.0], [-1.5, -4.68, 2.46], [-1.57, -6.36, 0.01], [-7.32, -4.67, 2.4], [-6.97, -6.2, 1.67], [-1.91, -4.81, 4.12], [-1.91, -6.18, 1.69], [-6.95, -4.81, 4.08], [-4.44, -3.93, 4.6], [-4.43, -6.99, 2.2], [-2.71, -3.58, 0.05], [2.92, -1.91, 2.45], [2.89, -3.58, 0.0], [-2.86, -1.91, 2.45], [-2.39, -3.41, 1.71], [2.5, -2.06, 4.11], [2.56, -3.43, 1.69], [-2.53, -2.05, 4.13], [-0.02, -1.18, 4.61], [0.06, -4.33, 2.21], [-2.87, -3.58, 4.86], [2.89, -1.89, 7.29], [2.92, -3.55, 4.86], [-2.88, -1.93, 7.28], [-2.5, -3.44, 6.54], [2.47, -2.05, 8.95], [2.56, -3.42, 6.54], [-2.53, -2.08, 8.96], [-0.06, -1.06, 9.43], [0.02, -4.29, 7.03], [-2.88, -3.59, 9.71], [2.86, -1.9, 12.13], [2.86, -3.56, 9.71], [-2.88, -1.93, 12.14], [-2.52, -3.44, 11.39], [2.5, -2.05, 13.8], [2.51, -3.42, 11.38], [-2.52, -2.07, 13.81], [-0.02, -1.19, 14.29], [0.0, -4.3, 11.89], [1.57, -0.84, 0.01], [7.33, 0.85, 2.41], [7.32, -0.82, -0.02], [1.57, 0.82, 2.42], [1.97, -0.69, 1.68], [7.02, 0.69, 4.1], [6.99, -0.67, 1.66], [1.9, 0.68, 4.1], [4.42, 1.47, 4.61], [4.5, -1.56, 2.28], [-2.88, -9.06, -4.86], [2.86, -7.42, -2.43], [2.87, -9.09, -4.85], [-2.88, -7.38, -2.43], [-2.55, -8.91, -3.18], [2.51, -7.56, -0.75], [2.47, -8.93, -3.18], [-2.59, -7.55, -0.74], [-0.01, -6.71, -0.26], [-0.06, -9.81, -2.58], [-3.14, -9.04, 0.02], [2.88, -7.42, 2.43], [2.87, -9.07, 0.0], [-2.88, -7.39, 2.44], [-2.61, -8.92, 1.68], [2.52, -7.56, 4.11], [2.49, -8.93, 1.68], [-2.49, -7.55, 4.11], [0.03, -6.65, 4.58], [-0.04, -9.79, 2.15], [-2.87, -9.07, 4.86], [2.89, -7.41, 7.28], [2.86, -9.08, 4.86], [-2.86, -7.41, 7.29], [-2.52, -8.93, 6.54], [2.53, -7.54, 8.96], [2.48, -8.92, 6.53], [-2.5, -7.56, 8.96], [0.01, -6.68, 9.44], [-0.02, -9.81, 6.99], [1.58, -6.33, -4.85], [7.3, -4.69, -2.46], [7.29, -6.36, -4.94], [1.58, -4.66, -2.42], [1.93, -6.18, -3.17], [6.96, -4.82, -0.77], [6.91, -6.18, -3.23], [1.93, -4.82, -0.74], [4.45, -3.92, -0.27], [4.42, -7.1, -2.69], [1.56, -6.33, 0.0], [7.32, -4.68, 2.42], [7.31, -6.33, -0.02], [1.63, -4.67, 2.44], [1.95, -6.18, 1.68], [6.97, -4.83, 4.1], [6.94, -6.18, 1.66], [2.01, -4.82, 4.11], [4.51, -3.79, 4.57], [4.44, -7.08, 2.16], [1.6, -6.32, 4.86], [7.3, -4.67, 7.28], [7.31, -6.34, 4.86], [1.59, -4.65, 7.28], [1.94, -6.17, 6.54], [6.93, -4.81, 8.96], [6.95, -6.19, 6.54], [1.93, -4.8, 8.96], [4.43, -3.89, 9.44], [4.45, -7.03, 6.99], [1.58, -6.32, 9.71], [7.31, -4.65, 12.14], [7.3, -6.31, 9.72], [1.57, -4.66, 12.14], [1.94, -6.17, 11.38], [6.95, -4.8, 13.81], [6.93, -6.16, 11.39], [1.94, -4.81, 13.81], [4.44, -3.91, 14.25], [4.45, -7.14, 11.85], [6.1, -3.54, 4.85], [11.71, -1.9, 7.27], [11.67, -3.55, 4.85], [6.04, -1.9, 7.26], [6.4, -3.42, 6.53], [11.38, -2.06, 8.95], [11.35, -3.42, 6.53], [6.39, -2.06, 8.95], [8.89, -1.16, 9.44], [8.87, -4.33, 7.04], [1.55, -11.82, -4.85], [7.33, -10.15, -2.42], [7.57, -11.79, -4.85], [1.53, -10.15, -2.41], [1.91, -11.66, -3.17], [6.95, -10.3, -0.75], [7.05, -11.68, -3.18], [1.93, -10.3, -0.75], [4.44, -9.42, -0.26], [4.46, -12.52, -2.67], [1.53, -11.8, 0.0], [7.32, -10.15, 2.42], [7.32, -11.81, 0.0], [1.53, -10.15, 2.42], [1.89, -11.67, 1.67], [6.96, -10.3, 4.1], [6.96, -11.67, 1.67], [1.9, -10.3, 4.1], [4.43, -9.45, 4.61], [4.43, -12.53, 2.17], [1.55, -11.82, 4.85], [7.34, -10.15, 7.27], [7.33, -11.82, 4.85], [1.53, -10.17, 7.28], [1.91, -11.67, 6.53], [7.0, -10.31, 8.95], [6.98, -11.67, 6.53], [1.8, -10.32, 8.98], [4.16, -9.49, 8.38], [4.44, -12.51, 6.98], [6.01, -9.07, -0.01], [11.78, -7.41, 2.43], [11.78, -9.07, 0.01], [6.01, -7.42, 2.42], [6.38, -8.93, 1.66], [11.41, -7.56, 4.11], [11.42, -8.93, 1.69], [6.36, -7.56, 4.1], [8.88, -6.71, 4.59], [8.89, -9.79, 2.18], [6.0, -9.08, 4.85], [11.76, -7.41, 7.28], [11.77, -9.08, 4.86], [6.0, -7.43, 7.28], [6.4, -8.92, 6.51], [11.39, -7.57, 8.96], [11.42, -8.93, 6.53], [6.36, -7.57, 8.97], [8.87, -6.66, 9.48], [8.9, -9.79, 7.03], [6.0, -14.55, 0.0], [11.74, -12.91, 2.43], [11.74, -14.56, 0.0], [6.0, -12.89, 2.42], [6.37, -14.4, 1.68], [11.41, -13.06, 4.11], [11.38, -14.42, 1.67], [6.37, -13.04, 4.1], [8.89, -12.18, 4.57], [8.88, -15.33, 2.15]]}}, "run_times": ["r²SCAN relaxation of the crystal's own cell in VASP (10 atoms): 422 s on 16 vCPUs (Intel Xeon).", "r²SCAN relaxation in VASP (200 atoms): 617 s on 32 vCPUs (Intel Xeon).", "a leg of a r²SCAN trajectory in VASP, 13 runs (200 atoms): 641 to 3,809 s each on 32 vCPUs (AMD EPYC, Intel Xeon).", "r²SCAN relaxation after a trajectory, in VASP, 2 runs (200 atoms): 800 to 943 s each on 32 vCPUs (Intel Xeon).", "single points in VASP (r²SCAN, PBEsol, RPBE), 3 runs (200 atoms): 257 to 349 s each on 32 vCPUs (AMD EPYC, Intel Xeon).", "single point in VASP (r²SCAN), 4 runs (200 atoms): 435 to 899 s each on 32 vCPUs (AMD EPYC, Intel Xeon).", "single points in VASP (r²SCAN, HSE06), 3 runs (200 atoms): 1,541 to 1,701 s each on 32 vCPUs (AMD EPYC, Intel Xeon).", "r²SCAN single point in VASP, with Bader's charges by critic2 (200 atoms): 233 s on 32 vCPUs (AMD EPYC)."]}